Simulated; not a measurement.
{"formula": "Cu3AsTe4", "space_group": "Pmn2_1", "property": "plasma frequency and Fermi velocity", "method": {"name": "r²SCAN+rVV10", "program": "The DFT code and BoltzTraP2 26.3.1", "known_error": "In our tests on 28 metals, its plasma frequencies missed the measured ones by 13% in the median and were mostly too high, most of all in the magnets Fe and FeSn, at 1.7 and 2.6 times the measured."}, "notes": ["BoltzTraP2 interpolated the bands from 240 irreducible k-points. The sums over the Fermi surface are at 300 K, without spin–orbit coupling. The plasma frequency is Drude's, unscreened. All electrons are taken to have one mean free path λ, which isn't calculated. Correlations that make electrons heavier are left out."], "structure": {"cell": {"a": 8.369, "b": 7.188, "c": 6.92}, "sites": [["Cu", "2a", 0, 0.1645, 0], ["Cu", "4b", 0.249, 0.3284, 0.4985], ["As", "2a", 0, 0.8313, 0.5001], ["Te", "2a", 0, 0.1773, 0.6336], ["Te", "2a", 0, 0.8301, 0.1123], ["Te", "4b", 0.2387, 0.3431, 0.1332]], "relaxed_in": "r²SCAN+rVV10", "starting_structure": "a calculated one from the Alexandria database"}, "values": {"plasma_frequency_eV": 1.88, "rms_fermi_velocity_1e5_m_per_s": 3.0, "resistivity_times_mean_free_path_1e-16_ohm_m2": 43.3, "lowest_plasma_frequency_eV": 1.51, "highest_plasma_frequency_eV": 2.06, "resistivity_times_mean_free_path_along_best_axis_1e-16_ohm_m2": 35.2, "resistivity_times_mean_free_path_along_worst_axis_1e-16_ohm_m2": 70.8}, "ground_state": {"method": "r²SCAN+rVV10", "program": "dft", "energy_above_hull_meV_per_atom": 24, "magnetic_order": "none"}, "notes_on_the_results": {"notes": ["The plasma frequency is 2.06 eV along a, 2.02 along c and 1.51 along b, with a root mean square of 1.88. On their own k-mesh, these sums have 0.39 states per eV and atom at the Fermi level.", "The resistivity times λ is 35.2 × 10⁻¹⁶ Ω m² along a, 37.3 along c and 70.8 along b, with a harmonic mean of 43.3.", "The remaining notes are on the crystal's structure and ground state.", "Another structure of this formula, one built by analogy with a form of Cu₃AsSe₄, in space group I-42m, lies 11 meV per atom below the crystal."]}, "run_times": {"this_property": ["r²SCAN+rVV10 single point with band energies, 5 runs (16 atoms, 120 k-points): from 28 s (bands at 45 k-points) to 1.8 min (bands at 320 k-points) on 16 vCPUs (AMD EPYC), summing to 6.3 min.", "BoltzTraP2, band interpolation and Boltzmann transport, 3 runs (16 atoms, 6 bands): from 3 s (45 irreducible k-points) to 3 s (240 irreducible k-points) on 4 vCPUs (AMD EPYC), summing to 9 s.", "Together these used 1.7 vCPU-hours."]}}